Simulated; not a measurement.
{"series": "Ions by the loss of OEt from MoOₙCl(OEt), in the gas", "what_changes": "the number of O ligands, n", "about": "These values are gathered from the members' own records, and the series may have further members that aren't given here. A pair of members is compared in the methods that have both. The methods disagree on it if two put it in opposite orders, each by more than any stated margin, and it's otherwise too close to tell if one is within that margin. Signs are counted likewise. A percentage is null where the mean size is within the margin. Agreement between methods doesn't show that they're right.", "quantities": [{"quantity": "the threshold at 0 K of dissociative attachment, with the electron on what is lost, in eV", "methods_and_checks": ["A threshold is the least energy that an electron has to bring for the parts at rest, with no barrier or resonance calculated, and a negative one means that the step gives out energy. Single points in PySCF, in a triple-zeta basis with diffuse functions (quadruple zeta for CCSD(T)), on ωB97X-D3(BJ) structures, with a shared spin–orbit shift and, unless the value is vertical, zero-point energy. A member may never have been made. Each ion has the lowest form that any start reached. Other isomers weren't searched for, and may lie lower. Thresholds of attachment aren't checked against measurements."], "members": [{"member": "e⁻ + MoCl(OEt) → MoCl + OEt⁻", "ωB97M-V": 1.96, "PBE0-D3(BJ)": 1.95, "r²SCAN-D4": 1.96, "B2GP-PLYP-D3(BJ)": 2.09, "CCSD(T)": 2.03}, {"member": "e⁻ + MoOCl(OEt) → MoOCl + OEt⁻", "ωB97M-V": 2.52, "PBE0-D3(BJ)": 2.51, "r²SCAN-D4": 2.52, "B2GP-PLYP-D3(BJ)": 2.63, "CCSD(T)": 2.52}, {"member": "e⁻ + MoO2Cl(OEt) → MoO2Cl + OEt⁻", "ωB97M-V": 2.51, "PBE0-D3(BJ)": 2.61, "r²SCAN-D4": 2.69, "B2GP-PLYP-D3(BJ)": 2.79, "CCSD(T)": 2.62}], "agreement": {"margin": 0.05, "all methods": {"on_each_member's_sign": {"agree": 3, "disagree": 0}, "on_each_pair's_order": {"agree": 2, "disagree": 0, "too_close_to_tell": 1}}, "PBE0-D3(BJ) against ωB97M-V": {"on_each_member's_sign": {"agree": 3, "disagree": 0}, "on_each_pair's_order": {"agree": 2, "disagree": 0, "too_close_to_tell": 1}, "mean_difference": 0.0267, "mean_absolute_difference_as_percent_of_the_mean_size": 1.7, "mean_absolute_difference_in_changes_between_members_as_percent_of_their_mean_size": 19.6}, "r²SCAN-D4 against ωB97M-V": {"on_each_member's_sign": {"agree": 3, "disagree": 0}, "on_each_pair's_order": {"agree": 2, "disagree": 0, "too_close_to_tell": 1}, "mean_difference": 0.06, "mean_absolute_difference_as_percent_of_the_mean_size": 2.6, "mean_absolute_difference_in_changes_between_members_as_percent_of_their_mean_size": 32.1}, "B2GP-PLYP-D3(BJ) against ωB97M-V": {"on_each_member's_sign": {"agree": 3, "disagree": 0}, "on_each_pair's_order": {"agree": 2, "disagree": 0, "too_close_to_tell": 1}, "mean_difference": 0.173, "mean_absolute_difference_as_percent_of_the_mean_size": 7.4, "mean_absolute_difference_in_changes_between_members_as_percent_of_their_mean_size": 30.4}, "CCSD(T) against ωB97M-V": {"on_each_member's_sign": {"agree": 3, "disagree": 0}, "on_each_pair's_order": {"agree": 2, "disagree": 0, "too_close_to_tell": 1}, "mean_difference": 0.06, "mean_absolute_difference_as_percent_of_the_mean_size": 2.6, "mean_absolute_difference_in_changes_between_members_as_percent_of_their_mean_size": 19.6}}}, {"quantity": "the threshold at 0 K of dissociative ionisation, in eV", "methods_and_checks": ["A threshold is the least energy that an electron has to bring for the parts at rest, with no barrier or resonance calculated, and a negative one means that the step gives out energy. Single points in PySCF, in a triple-zeta basis with diffuse functions (quadruple zeta for CCSD(T)), on ωB97X-D3(BJ) structures, with a shared spin–orbit shift and, unless the value is vertical, zero-point energy. A member may never have been made. Each ion has the lowest form that any start reached. Other isomers weren't searched for, and may lie lower. The check that follows covers only the members that are marked as within it. On 16 measured thresholds of dissociative ionisation (of halomethanes, three hydrides and three carbonyls), ωB97M-V is off by a mean of 0.25 eV (2.1%), which passes the limit of 3% that was set beforehand, as do its trends."], "members": [{"member": "e⁻ + MoCl(OEt) → MoCl⁺ + OEt + 2 e⁻", "note": "OEt keeps 1 imaginary mode, of up to 64i cm⁻¹, which pushing the atoms that way didn't remove.", "ωB97M-V": 11.5, "PBE0-D3(BJ)": 11.55, "r²SCAN-D4": 11.77, "B2GP-PLYP-D3(BJ)": 11.73, "CCSD(T)": 11.83}, {"member": "e⁻ + MoOCl(OEt) → MoOCl⁺ + OEt + 2 e⁻", "note": "OEt keeps 1 imaginary mode, of up to 64i cm⁻¹, which pushing the atoms that way didn't remove.", "ωB97M-V": 12.33, "PBE0-D3(BJ)": 12.29, "r²SCAN-D4": 12.38, "B2GP-PLYP-D3(BJ)": 12.45, "CCSD(T)": 12.52}, {"member": "e⁻ + MoO2Cl(OEt) → MoO2Cl⁺ + OEt + 2 e⁻", "note": "OEt keeps 1 imaginary mode, of up to 64i cm⁻¹, which pushing the atoms that way didn't remove.", "ωB97M-V": 13.49, "PBE0-D3(BJ)": 13.41, "r²SCAN-D4": 13.41, "B2GP-PLYP-D3(BJ)": 13.46, "CCSD(T)": 13.57}], "agreement": {"margin": 0.05, "all methods": {"on_each_member's_sign": {"agree": 3, "disagree": 0}, "on_each_pair's_order": {"agree": 3, "disagree": 0}}, "PBE0-D3(BJ) against ωB97M-V": {"on_each_member's_sign": {"agree": 3, "disagree": 0}, "on_each_pair's_order": {"agree": 3, "disagree": 0}, "mean_difference": -0.0233, "mean_absolute_difference_as_percent_of_the_mean_size": 0.5, "mean_absolute_difference_in_changes_between_members_as_percent_of_their_mean_size": 6.5}, "r²SCAN-D4 against ωB97M-V": {"on_each_member's_sign": {"agree": 3, "disagree": 0}, "on_each_pair's_order": {"agree": 3, "disagree": 0}, "mean_difference": 0.08, "mean_absolute_difference_as_percent_of_the_mean_size": 1.1, "mean_absolute_difference_in_changes_between_members_as_percent_of_their_mean_size": 17.6}, "B2GP-PLYP-D3(BJ) against ωB97M-V": {"on_each_member's_sign": {"agree": 3, "disagree": 0}, "on_each_pair's_order": {"agree": 3, "disagree": 0}, "mean_difference": 0.107, "mean_absolute_difference_as_percent_of_the_mean_size": 1.0, "mean_absolute_difference_in_changes_between_members_as_percent_of_their_mean_size": 13.1}, "CCSD(T) against ωB97M-V": {"on_each_member's_sign": {"agree": 3, "disagree": 0}, "on_each_pair's_order": {"agree": 3, "disagree": 0}, "mean_difference": 0.2, "mean_absolute_difference_as_percent_of_the_mean_size": 1.6, "mean_absolute_difference_in_changes_between_members_as_percent_of_their_mean_size": 12.6}}}, {"quantity": "the threshold at 0 K of dissociative attachment, with the electron on what remains, in eV", "methods_and_checks": ["A threshold is the least energy that an electron has to bring for the parts at rest, with no barrier or resonance calculated, and a negative one means that the step gives out energy. Single points in PySCF, in a triple-zeta basis with diffuse functions (quadruple zeta for CCSD(T)), on ωB97X-D3(BJ) structures, with a shared spin–orbit shift and, unless the value is vertical, zero-point energy. A member may never have been made. Each ion has the lowest form that any start reached. Other isomers weren't searched for, and may lie lower. Thresholds of attachment aren't checked against measurements."], "members": [{"member": "e⁻ + MoCl(OEt) → MoCl⁻ + OEt", "note": "The quintet of MoCl⁻ lies too close to its septet to be sure of its spin. OEt keeps 1 imaginary mode, of up to 64i cm⁻¹, which pushing the atoms that way didn't remove.", "ωB97M-V": 2.38, "PBE0-D3(BJ)": 2.27, "r²SCAN-D4": 2.28, "B2GP-PLYP-D3(BJ)": 2.62, "CCSD(T)": 2.46}, {"member": "e⁻ + MoOCl(OEt) → MoOCl⁻ + OEt", "note": "The methods disagree on the spin of MoOCl⁻: the quintet is lower in PBE0-D3(BJ) and r²SCAN-D4, by up to 0.12 eV. The relaxed MoOCl⁻ is taken as the triplet in every method. OEt keeps 1 imaginary mode, of up to 64i cm⁻¹, which pushing the atoms that way didn't remove.", "ωB97M-V": 2.54, "PBE0-D3(BJ)": 2.67, "r²SCAN-D4": 2.75, "B2GP-PLYP-D3(BJ)": 2.79, "CCSD(T)": 2.67}, {"member": "e⁻ + MoO2Cl(OEt) → MoO2Cl⁻ + OEt", "note": "ωB97M-V is 0.39 eV from CCSD(T) for this value, so the main value is unsure. The singlet of MoO2Cl⁻ lies too close to its triplet to be sure of its spin. Its own record has more doubts.", "ωB97M-V": 1.49, "PBE0-D3(BJ)": 1.59, "r²SCAN-D4": 1.86, "B2GP-PLYP-D3(BJ)": 2.11, "CCSD(T)": 1.88}], "agreement": {"margin": 0.05, "all methods": {"on_each_member's_sign": {"agree": 3, "disagree": 0}, "on_each_pair's_order": {"agree": 3, "disagree": 0}}, "PBE0-D3(BJ) against ωB97M-V": {"on_each_member's_sign": {"agree": 3, "disagree": 0}, "on_each_pair's_order": {"agree": 3, "disagree": 0}, "mean_difference": 0.04, "mean_absolute_difference_as_percent_of_the_mean_size": 5.3, "mean_absolute_difference_in_changes_between_members_as_percent_of_their_mean_size": 22.9}, "r²SCAN-D4 against ωB97M-V": {"on_each_member's_sign": {"agree": 3, "disagree": 0}, "on_each_pair's_order": {"agree": 3, "disagree": 0}, "mean_difference": 0.16, "mean_absolute_difference_as_percent_of_the_mean_size": 10.6, "mean_absolute_difference_in_changes_between_members_as_percent_of_their_mean_size": 44.8}, "B2GP-PLYP-D3(BJ) against ωB97M-V": {"on_each_member's_sign": {"agree": 3, "disagree": 0}, "on_each_pair's_order": {"agree": 3, "disagree": 0}, "mean_difference": 0.37, "mean_absolute_difference_as_percent_of_the_mean_size": 17.3, "mean_absolute_difference_in_changes_between_members_as_percent_of_their_mean_size": 36.2}, "CCSD(T) against ωB97M-V": {"on_each_member's_sign": {"agree": 3, "disagree": 0}, "on_each_pair's_order": {"agree": 3, "disagree": 0}, "mean_difference": 0.2, "mean_absolute_difference_as_percent_of_the_mean_size": 9.4, "mean_absolute_difference_in_changes_between_members_as_percent_of_their_mean_size": 29.5}}}]}